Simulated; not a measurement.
{"formula": "CrGa3", "space_group": "P4_2/mnm", "property": "relaxed structure and formation energy", "method": {"name": "r²SCAN", "program": "dft", "known_error": "On alloys and other crystals with few anions or none in our tests, it missed measured formation enthalpies by 0.05 eV per atom and volumes by 1.5% on average. Its competing phases and elements may have used any of our builds. Put on one zero, their energies agreed within 0.13 meV per atom in nine of ten, but about one magnetic run in fifty ended in another state."}, "notes": ["A learned potential took the relaxation's first steps, and DFT finished it. No distortion of lower symmetry was looked for, except any that an order of spins or orbitals brings, so the crystal may be unstable against one.", "The hull is built from a list of measured and predicted phases of these elements, in the same method. Most of those were relaxed by a learned potential and then loosely by DFT, which in a few left the potential's cell as it was.", "In our tests the cohesive energies of 22 transition metals missed by 0.4 eV per atom on average, and a compound carries its elements' errors in proportion.", "A label such as Ga1 counts that element's sites, in the structure's order.", "r²SCAN puts the magnetic metals Cr, Fe and Co too low in energy beside many of their compounds, so one that has been made can seem unstable, most of all where that element is among its competing phases. In our tests, the formation energies of CoSb, Co₂P, Zr₂Co, HfCo₂, FeGe, FeSi and Cr₃Si lay about 0.1 to 0.2 eV per atom above measured ones, but those of Pt's alloys with Cr or Fe (CrPt₃, FePt, FePt₃ and Fe₃Pt) lay about as far below.", "In an intermetallic compound, boride, carbide or silicide of a transition metal, the gap in r²SCAN can be too wide as well as too narrow."], "caution": "Some of these results are doubtful; see the notes after them.", "values": {"formation_energy_eV_per_atom": -0.025, "energy_above_hull_meV_per_atom": 83, "cohesive_energy_eV_per_atom": 3.03, "band_gap_eV": 0.23, "gap_is_direct": false, "least_direct_gap_eV": 0.5, "density_g_per_cm3": 6.5, "volume_Å3_per_atom": 16.69, "magnetic_order": "none", "dimensions_of_bonding": 3, "is_polar": false, "nearest_neighbours_Å": {"Cr–Cr": 2.24, "Cr–Ga": 2.42}, "neighbours": {"Cr": "1 Cr at 2.24 Å and 8 Ga (2 at 2.42, 2 at 2.49 and 4 at 2.56 Å)", "Ga1": "2 Cr at 2.42 Å (180° apart) and 8 Ga (4 at 2.88 and 4 at 2.89 Å)", "Ga2": "3 Cr (1 at 2.49 and 2 at 2.56 Å) and 9 Ga at 2.88 to 3.22 Å"}, "lowest_mixture_of_other_formulas": [{"formula": "CrGa4", "space_group": "Im-3m", "share_of_atoms": 0.833, "formation_energy_eV_per_atom": -0.105, "structure_is_from": "the Materials Project"}, {"formula": "CrGa", "space_group": "P4/mmm", "share_of_atoms": 0.167, "formation_energy_eV_per_atom": -0.126, "structure_is_by_analogy": true}], "energy_above_that_mixture_meV_per_atom": 83}, "structure": {"cell": {"a": 6.148, "c": 7.066}, "sites": [["Cr", "4f", 0.1289, 0.1289, 0], ["Ga", "4c", 0, 0.5, 0], ["Ga", "8j", 0.3286, 0.3286, 0.2518]], "relaxed_in": "r²SCAN", "before_relaxation": {"source": "a calculated one from the Open Quantum Materials Database", "space_group": "P4_2/mnm", "cell": {"a": 6.202, "c": 7.122}, "sites": [["Cr", "4f", 0.1274, 0.1274, 0], ["Ga", "4c", 0, 0.5, 0], ["Ga", "8j", 0.3281, 0.3281, 0.2515]]}}, "notes_on_the_results": {"notes": ["With a gap as narrow as this crystal's, r²SCAN can put the wrong valley lowest, as it does in Ge.", "The formation energy is relative to antiferromagnetic bcc Cr and α-Ga.", "Another structure of this formula, one built by analogy with a form of CrAl₃, in space group I4/mmm, lies 20 meV per atom below the crystal. That structure has a formation energy of −0.046 eV per atom and 15.0 Å³ per atom, and is listed with 4 atoms in its primitive cell. On its own mesh of k-points, that structure's gap is zero in r²SCAN.", "The relaxed crystal is itself among the listed phases, one from OQMD.", "No lower state came from starting with parallel or opposed spins.", "The band gap is indirect, from a point near k = (0.3, 0.3, 0.5) to a point near k = (0.1, 0.1, 0.5). At their nearest, the two edges' k-points lie 0.29 Å⁻¹ apart. The least direct gap lies at a point near k = (0.21, 0.21, 0.5). Here k is in the reciprocal axes of the conventional cell."]}, "run_times": {"relaxation_and_ground_state": ["The learned potential PET-OMat, first guess at the structure, which DFT may not use (16 atoms): 11 s on 4 vCPUs (AMD EPYC).", "r²SCAN single point, 7 runs (16 atoms): from 15 s (150 k-points) to 69 s (108 k-points, spin-polarised, light settings) on 4 vCPUs, summing to 3.5 min.", "r²SCAN single point, 4 runs (spin-polarised, light settings): from 13 s (16 atoms, 108 k-points) to 21 s (32 atoms, 4×4×4 k-mesh) on 16 vCPUs (AMD EPYC), summing to 60 s.", "r²SCAN relaxation (16 atoms, 64 k-points, 5 steps): 16 s on 4 vCPUs (AMD EPYC).", "r²SCAN relaxation, 2 runs (16 atoms, 128 k-points, spin-polarised): 50 s (8 steps) and 54 s (7 steps) on 16 vCPUs (AMD EPYC).", "r²SCAN single point with band energies (16 atoms, 5×5×5 k-mesh, bands at 60 k-points): 7 s on 16 vCPUs (AMD EPYC).", "r²SCAN single point with band energies, 2 runs (16 atoms, 5×5×5 k-mesh): 19 s (bands at 7 k-points) and 31 s (bands at 30 k-points) on 4 vCPUs (Intel Xeon).", "Together these used 65 vCPU-minutes."]}}